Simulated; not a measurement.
{"formula": "V9O17", "space_group": "P1", "property": "relaxed structure and formation energy", "method": {"name": "r²SCAN+U (U = 1 eV on V)", "program": "dft", "known_error": "On oxides and halides with a U in our tests, it missed measured formation enthalpies by 0.03 eV per atom and volumes by 1% on average. Its competing phases and elements may have used any of our builds. Put on one zero, their energies agreed within 0.13 meV per atom in nine of ten, but about one magnetic run in fifty ended in another state."}, "notes": ["DFT took every step of the relaxation. No distortion of lower symmetry was looked for, except any that an order of spins or orbitals brings, so the crystal may be unstable against one.", "The hull is built from a list of measured and predicted phases of these elements, in the same method. Most of those were relaxed by a learned potential and then loosely by DFT, which in a few left the potential's cell as it was.", "The energies of the metals with a U, and of O₂, F₂ and Cl₂, each have a shift that is fitted to measured formation enthalpies.", "A label such as V1 counts that element's sites, in the structure's order.", "The formation energy is relative to V's fitted energy and O₂'s fitted energy.", "In our tests on oxides, the gap in r²SCAN with a U missed measured ones by 0.5 eV on average, and was about as often too wide as too narrow.", "r²SCAN+U can choose the wrong magnetic order, or give one to a crystal that really has none."], "caution": "Some of these results are doubtful; see the notes after them.", "values": {"formation_energy_eV_per_atom": -2.474, "energy_above_hull_meV_per_atom": 9, "band_gap_eV": 0.06, "gap_is_direct": false, "least_direct_gap_eV": 0.23, "density_g_per_cm3": 4.65, "volume_Å3_per_atom": 10.03, "magnetic_order": "ferromagnetic", "kind_of_order_is_decided_in_this_method": true, "net_moment_μB_per_formula_unit": 11.0, "dimensions_of_bonding": 3, "is_polar": true, "nearest_neighbours_Å": {"V–O": 1.71}, "neighbours": {"V1, V8, V9, V10, V16 and V17": "6 O at 1.79 to 2.09 Å [VO₆ octahedron, uneven bonds, angles 79 to 104°]", "V2, V3, V4, V7, V11, V13, V14 and V15": "6 O at 1.71 to 2.19 Å [VO₆ octahedron, uneven bonds, angles 75 to 110°]", "V5 and V12": "6 O at 1.71 to 2.22 Å [VO₆ octahedron, uneven bonds, angles 74 to 107°]", "V6": "6 O (4 at 1.81 to 1.91 and 2 at 2.16 to 2.24 Å) [VO₆ octahedron, uneven bonds, angles 76 to 105°]", "V18": "6 O at 1.94 to 2.03 Å [VO₆ octahedron, angles 80 to 99°]", "O1, O2, O4, O6, O8, O10, O12, O16, O18, O19, O21, O23, O24, O26, O31, O32, O33 and O34": "3 V at 1.80 to 2.03 Å", "O3, O27 and O28": "3 V at 1.79 to 2.08 Å", "O5 and O9": "4 V at 1.90 to 2.22 Å", "O7, O17 and O20": "4 V at 1.95 to 2.24 Å", "O11, O14, O22, O29 and O30": "3 V (1 at 1.71 to 1.76 and 2 at 1.98 to 2.16 Å)", "O13": "4 V (2 at 1.99, 1 at 2.00 and 1 at 2.10 Å)", "O15": "3 V (1 at 1.85, 1 at 1.90 and 1 at 2.14 Å, the nearest two 107° apart)", "O25": "3 V (1 at 1.71, 1 at 2.08 and 1 at 2.09 Å)"}, "shortest_distances_of_other_pairs_Å": {"V–V": 2.79}, "lowest_mixture_of_other_formulas": [{"formula": "V5O9", "space_group": "P1", "share_of_atoms": 0.538, "formation_energy_eV_per_atom": -2.499, "structure_is_from": "the Materials Project"}, {"formula": "VO2", "space_group": "P2_1/c", "share_of_atoms": 0.462, "formation_energy_eV_per_atom": -2.465, "structure_is_from": "our own calculations"}], "energy_above_that_mixture_meV_per_atom": 9}, "measured": ["Measured on V9O17 (P-1): volume 9.96 Å³/atom (diffraction)."], "structure": {"cell": {"a": 5.459, "b": 6.96, "c": 14.544, "alpha": 96.26, "beta": 90.55, "gamma": 108.09}, "sites": [["V", "1a", 0, 0, 0], ["V", "1a", -0.0051, 0.496, 0.9968], ["V", "1a", 0.0992, 0.4933, 0.5642], ["V", "1a", 0.097, 1.0024, 0.57], ["V", "1a", 0.1383, 0.4011, 0.7694], ["V", "1a", 0.138, 0.9065, 0.7733], ["V", "1a", 0.241, 0.8793, 0.3444], ["V", "1a", 0.2491, 0.3836, 0.3387], ["V", "1a", 0.4127, 0.2847, 0.1187], ["V", "1a", 0.4116, 0.7871, 0.117], ["V", "1a", 0.5343, 0.7891, 0.6842], ["V", "1a", 0.5437, 0.2908, 0.689], ["V", "1a", 0.5851, 0.2034, 0.892], ["V", "1a", 0.5773, 0.7036, 0.8894], ["V", "1a", 0.6744, 0.1888, 0.4502], ["V", "1a", 0.6746, 0.6904, 0.4526], ["V", "1a", 0.8264, 0.0689, 0.2238], ["V", "1a", 0.8307, 0.5764, 0.2256], ["O", "1a", 0.0271, 0.8491, 0.4529], ["O", "1a", 0.0563, 0.6241, 0.1218], ["O", "1a", 0.1023, 0.2688, 0.0332], ["O", "1a", 0.1306, 0.5894, 0.3111], ["O", "1a", 0.1314, 0.1285, 0.7075], ["O", "1a", 0.1833, 0.2448, 0.2192], ["O", "1a", 0.1851, 0.7773, 0.6291], ["O", "1a", 0.2193, 0.0421, 0.8883], ["O", "1a", 0.2903, 0.7049, 0.7974], ["O", "1a", 0.2939, 0.0028, 0.0749], ["O", "1a", 0.3058, 0.5227, 0.4747], ["O", "1a", 0.3699, 0.1734, 0.3821], ["O", "1a", 0.3701, 0.4893, 0.6572], ["O", "1a", 0.3623, 0.6509, 0.9795], ["O", "1a", 0.4448, 0.1449, 0.5689], ["O", "1a", 0.4625, 0.9037, 0.2352], ["O", "1a", 0.4859, 0.4058, 0.8216], ["O", "1a", 0.5183, 0.5613, 0.145], ["O", "1a", 0.5425, 0.89, 0.4242], ["O", "1a", 0.5402, 0.0542, 0.7497], ["O", "1a", 0.6051, 0.5483, 0.334], ["O", "1a", 0.6201, 0.3277, 0.0051], ["O", "1a", 0.7002, 0.9877, 0.9235], ["O", "1a", 0.7042, 0.2833, 0.1923], ["O", "1a", 0.7218, 0.8243, 0.5898], ["O", "1a", 0.7677, 0.9404, 0.1012], ["O", "1a", 0.7843, 0.4759, 0.4994], ["O", "1a", 0.7878, 0.7787, 0.7729], ["O", "1a", 0.8649, 0.4129, 0.6815], ["O", "1a", 0.8829, 0.2129, 0.3575], ["O", "1a", 0.8862, 0.7141, 0.9543], ["O", "1a", 0.9352, 0.3548, 0.8678], ["O", "1a", 0.9636, 0.1975, 0.5386], ["O", "1a", 0.9532, 0.8742, 0.2676]], "relaxed_in": "r²SCAN+U (U = 1 eV on V)", "before_relaxation": {"source": "a calculated one from the Materials Project", "space_group": "P1", "cell": {"a": 5.537, "b": 7.119, "c": 14.771, "alpha": 96.04, "beta": 90.22, "gamma": 108.16}, "sites": [["V", "1a", 0, 0, 0], ["V", "1a", 0.0005, 0.4973, 0.9962], ["V", "1a", 0.0785, 0.4793, 0.5701], ["V", "1a", 0.0864, 0.9886, 0.568], ["V", "1a", 0.139, 0.3964, 0.7702], ["V", "1a", 0.1406, 0.9012, 0.7718], ["V", "1a", 0.2382, 0.8744, 0.3419], ["V", "1a", 0.24, 0.379, 0.3441], ["V", "1a", 0.407, 0.2843, 0.1198], ["V", "1a", 0.4134, 0.7847, 0.1147], ["V", "1a", 0.5248, 0.7771, 0.6847], ["V", "1a", 0.5309, 0.2781, 0.6895], ["V", "1a", 0.5836, 0.1998, 0.8924], ["V", "1a", 0.5855, 0.7024, 0.888], ["V", "1a", 0.6553, 0.1683, 0.4531], ["V", "1a", 0.6586, 0.665, 0.456], ["V", "1a", 0.8215, 0.0792, 0.228], ["V", "1a", 0.8316, 0.5795, 0.229], ["O", "1a", 0.0201, 0.8354, 0.4522], ["O", "1a", 0.0736, 0.6331, 0.1242], ["O", "1a", 0.1066, 0.2683, 0.0354], ["O", "1a", 0.1294, 0.5881, 0.3117], ["O", "1a", 0.1326, 0.1231, 0.7078], ["O", "1a", 0.1795, 0.2476, 0.2208], ["O", "1a", 0.1811, 0.7783, 0.6341], ["O", "1a", 0.2165, 0.037, 0.8877], ["O", "1a", 0.2913, 0.6993, 0.7976], ["O", "1a", 0.2988, 0.0089, 0.0772], ["O", "1a", 0.3051, 0.5122, 0.4697], ["O", "1a", 0.3578, 0.1624, 0.382], ["O", "1a", 0.3677, 0.4796, 0.6583], ["O", "1a", 0.3707, 0.6527, 0.9795], ["O", "1a", 0.4413, 0.1341, 0.5666], ["O", "1a", 0.4666, 0.9065, 0.2388], ["O", "1a", 0.4855, 0.3975, 0.8222], ["O", "1a", 0.5265, 0.5595, 0.1451], ["O", "1a", 0.532, 0.8814, 0.4232], ["O", "1a", 0.5359, 0.0443, 0.7507], ["O", "1a", 0.5978, 0.5377, 0.3347], ["O", "1a", 0.6207, 0.3219, 0.0041], ["O", "1a", 0.7006, 0.9836, 0.9231], ["O", "1a", 0.7054, 0.2831, 0.1926], ["O", "1a", 0.7133, 0.8093, 0.5889], ["O", "1a", 0.7621, 0.9395, 0.1031], ["O", "1a", 0.7689, 0.4615, 0.4984], ["O", "1a", 0.7856, 0.7701, 0.7736], ["O", "1a", 0.8567, 0.3977, 0.6829], ["O", "1a", 0.8768, 0.2108, 0.3587], ["O", "1a", 0.8905, 0.718, 0.9564], ["O", "1a", 0.9316, 0.3521, 0.8704], ["O", "1a", 0.953, 0.1755, 0.5364], ["O", "1a", 0.9582, 0.8799, 0.2697]]}}, "notes_on_the_results": {"notes": ["Through its 6 O, each V shares a face with 0 to 1 V, edges with 2 to 3 V, and corners with 7 to 8 V (V–O–V 116 to 139°).", "Started from a learned potential's guess instead, DFT ends with 4 of the 52 atoms over 0.15 Å from the places that are given, by up to 0.20 Å for V. That is 142 meV lower for all 52 atoms together, though on another k-mesh.", "Another structure of this formula, in space group P-1, lies 2 meV per atom below the crystal, which counts as a tie, and has nearly the same volume.", "Occupations of the d shells' natural orbitals, out of 1 for each spin, with U = 1 eV on V: V1, majority 0.89, 0.38, 0.34, 0.32, 0.21 and minority 0.31, 0.26, 0.17, 0.14, 0.11; V2, majority 0.87, 0.85, 0.31, 0.25, 0.21 and minority 0.24, 0.22, 0.12, 0.08 × 2; V3, majority 0.96, 0.35, 0.30, 0.29, 0.28 and minority 0.29, 0.26, 0.19, 0.17, 0.09; V4, majority 0.96, 0.35, 0.34, 0.29, 0.28 and minority 0.28, 0.26, 0.16, 0.14, 0.10. Other sites are left out.", "The electrons with a U may settle in several states, and this is the lowest that a search found in this cell.", "The band gap is indirect, from the zone-boundary point k = (0.5, −0.5, 0) to a point near k = (0.15, 0.13, −0.46). Both edges of the gap belong to the majority spin. The least direct gap within one spin lies at a point near k = (0.12, 0.11, −0.53). Here k is in the reciprocal axes of the conventional cell."]}, "run_times": {"relaxation_and_ground_state": ["The learned potential PET-OMat, first guess at the structure, which DFT may not use (52 atoms): 16 s on 4 vCPUs (AMD EPYC).", "r²SCAN+U single point, 111 runs: from 21 s (52 atoms, 12 k-points, spin-polarised, light settings) to 12 min (104 atoms, 36 k-points, spin-polarised, light settings) on 16 vCPUs (AMD EPYC), summing to 4.2 h.", "r²SCAN+U search for the lowest filling of the orbitals, 4 runs (52 atoms, 6 k-points, spin-polarised, light settings): 44 s to 6.5 min each on 16 vCPUs (AMD EPYC), summing to 10 min.", "r²SCAN+U relaxation, 15 runs (spin-polarised): from 79 s (52 atoms, 30 k-points, 2 steps) to 40 min (104 atoms, 24 k-points, 26 steps) on 16 vCPUs (AMD EPYC), summing to 3.5 h.", "r²SCAN+U single point, 23 runs (spin-polarised): from 2.2 min (52 atoms, 40 k-points, light settings) to 38 min (104 atoms, 36 k-points, light settings) on 16 vCPUs (AMD EPYC), summing to 3.9 h.", "r²SCAN+U single point, 4 runs (104 atoms, spin-polarised): from 23 min (30 k-points, light settings) to 1.8 h (96 k-points) on 32 vCPUs, summing to 3.5 h.", "r²SCAN+U single point, with its SCF unconverged, 2 runs (104 atoms, 30 k-points, spin-polarised, light settings): 37 to 42 min each on 16 vCPUs (AMD EPYC).", "r²SCAN+U single point with band energies, 4 runs (52 atoms, 192 k-points, spin-polarised): from 3.8 min (bands at 15 k-points) to 9.0 min (bands at 125 k-points) on 16 vCPUs (AMD EPYC), summing to 25 min.", "Together these used 328 vCPU-hours."]}}